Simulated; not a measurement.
{"formula": "TaCoAu", "space_group": "I4mm", "property": "relaxed structure and formation energy", "method": {"name": "r²SCAN", "program": "our DFT code", "known_error": "On magnetic metals in our tests, it missed measured formation enthalpies by 0.08 eV per atom and volumes by 2% on average. Its competing phases and elements may have used any of our builds. Put on one zero, their energies agreed within 0.13 meV per atom in nine of ten, but about one magnetic run in fifty ended in another state."}, "notes": ["A learned potential took the relaxation's first steps, and DFT finished it. No distortion of lower symmetry was looked for, except any that an order of spins or orbitals brings, so the crystal may be unstable against one.", "The values with spin–orbit coupling rest on a further run, with no atom moved and the spins started along c. All the others leave it out. In our tests on six compounds, our DFT code and VASP differed by 0.01 eV per atom on average in the coupling's effect on the formation energy.", "The hull is built from a list of measured and predicted phases of these elements, in the same method. Most of those were relaxed by a learned potential and then loosely by DFT, which in a few left the potential's cell as it was.", "In our tests the cohesive energies of 22 transition metals missed by 0.4 eV per atom on average, and a compound carries its elements' errors in proportion.", "The states at the Fermi level are averaged over about 0.1 eV.", "The formation energy is relative to bcc Ta, ferromagnetic fcc Co (lower in r²SCAN than its usual form) and fcc Au.", "Our list of phases has no other structure of this formula, so none was compared.", "r²SCAN puts the magnetic metals Cr, Fe and Co too low in energy beside many of their compounds, so one that has been made can seem unstable, most of all where that element is among its competing phases. In our tests, the formation energies of CoSb, Co₂P, Zr₂Co, HfCo₂, FeGe, FeSi and Cr₃Si lay about 0.1 to 0.2 eV per atom above measured ones, but those of Pt's alloys with Cr or Fe (CrPt₃, FePt, FePt₃ and Fe₃Pt) lay about as far below.", "r²SCAN can give a metal moments that are too large, or that the real one lacks, and can choose the wrong order."], "caution": "Some of these results are doubtful; see the notes after them.", "structure": {"cell": {"a": 3.257, "c": 8.584}, "sites": [["Ta", "2a", 0, 0, 0], ["Co", "2a", 0, 0, 0.3576], ["Au", "2a", 0, 0, 0.6837]], "relaxed_in": "r²SCAN", "before_relaxation": {"source": "a calculated one from the Alexandria database", "space_group": "I4mm", "cell": {"a": 3.253, "c": 8.77}, "sites": [["Ta", "2a", 0, 0, 0], ["Co", "2a", 0, 0, 0.3711], ["Au", "2a", 0, 0, 0.6888]]}}, "values": {"formation_energy_eV_per_atom": -0.095, "energy_above_hull_meV_per_atom": 43, "cohesive_energy_eV_per_atom": 5.46, "band_gap_eV": 0.0, "states_at_fermi_level_per_eV_per_atom": 0.19, "unenhanced_sommerfeld_coefficient_mJ_per_K2_per_mol_of_atoms": 0.44, "density_g_per_cm3": 15.93, "volume_Å3_per_atom": 15.17, "magnetic_order": "antiferromagnetic", "kind_of_order_is_decided_in_this_method": true, "net_moment_μB_per_formula_unit": 0.0, "formation_energy_with_spin_orbit_eV_per_atom": -0.123, "band_gap_with_spin_orbit_eV": 0.0, "states_at_fermi_level_with_spin_orbit_per_eV_per_atom": 0.19, "dimensions_of_bonding": 3, "is_polar": true, "nearest_neighbours_Å": {"Ta–Co": 2.61, "Ta–Au": 2.72}, "neighbours": {"Ta": "5 Co (4 at 2.61 and 1 at 3.07 Å), 5 Au (1 at 2.72 and 4 at 2.79 Å) and 4 Ta at 3.26 Å", "Co": "5 Ta (4 at 2.61 and 1 at 3.07 Å) and 5 Au (4 at 2.74 and 1 at 2.80 Å)", "Au": "5 Ta (1 at 2.72 and 4 at 2.79 Å), 5 Co (4 at 2.74 and 1 at 2.80 Å) and 4 Au at 3.26 Å"}, "shortest_distances_of_other_pairs_Å": {"Co–Co": 3.26}, "lowest_mixture_of_other_formulas": [{"formula": "TaCo", "space_group": "Pm-3m", "share_of_atoms": 0.667, "formation_energy_eV_per_atom": -0.207, "structure_is_from": "the Materials Project"}, {"formula": "Au", "share_of_atoms": 0.333}], "energy_above_that_mixture_meV_per_atom": 43}, "notes_on_the_results": {"notes": ["In its magnetic order, a distortion strains the crystal by up to 2.1%, which is averaged out in the structure that is given.", "It has no gap, as the valence and conduction bands overlap, by at least 0.37 eV.", "With spin–orbit coupling it has no gap, as the valence and conduction bands overlap by at least 0.46 eV. Without it there is none, as they overlap by at least 0.37 eV. The two overlaps come from different k-points, so a change in them needn't all be the coupling's."]}, "run_times": {"relaxation_and_ground_state": ["The learned potential PET-OMat, first guess at the structure, which DFT may not use (3 atoms): 8 s on 4 vCPUs (AMD EPYC).", "Our DFT code, r²SCAN single point, 7 runs: from 5 s (3 atoms, 200 k-points, spin-polarised) to 27 s (6 atoms, 576 k-points, spin-polarised, light settings) on 4 vCPUs (AMD EPYC), summing to 82 s.", "Our DFT code, r²SCAN single point, 6 runs (spin-polarised): from 12 s (6 atoms, 576 k-points, light settings) to 49 s (12 atoms, 432 k-points, light settings) on 16 vCPUs (AMD EPYC), summing to 2.0 min.", "Our DFT code, r²SCAN relaxation, 2 runs (3 atoms, 864 k-points): 6 s (5 steps) and 19 s (spin-polarised, 6 steps) on 4 vCPUs (AMD EPYC).", "Our DFT code, r²SCAN relaxation, 2 runs (spin-polarised): 20 s (3 atoms, 4,608 k-points, 3 steps) and 20 s (6 atoms, 480 k-points, 6 steps) on 16 vCPUs (AMD EPYC).", "Our DFT code, r²SCAN single point with band energies, 6 runs (6 atoms, 972 k-points, spin-polarised): from 16 s (bands at 24 k-points) to 42 s (bands at 793 k-points) on 16 vCPUs (AMD EPYC), summing to 2.9 min.", "Our DFT code, r²SCAN single point with density of states (6 atoms, 240 k-points, 1,920-point k-mesh for the density of states, spin-polarised): 18 s on 16 vCPUs (AMD EPYC).", "Our DFT code, r²SCAN+SOC single point with density of states (6 atoms, 240 k-points, 1,920-point k-mesh for the density of states): 45 s on 16 vCPUs (AMD EPYC).", "Our DFT code, r²SCAN+SOC single point with band energies (6 atoms, 240 k-points, bands at 13 k-points): 15 s on 16 vCPUs (AMD EPYC).", "Together these used 2.0 vCPU-hours."]}}